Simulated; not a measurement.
{"formula": "Sc", "space_group": "P6_3/mmc", "property": "sound speeds, the Debye temperature, and rough estimates of the thermal conductivity", "method": {"name": "Christoffel's equation for sound, starting from the crystal as relaxed in vdW-DF-cx", "program": "VASP 6.6.1", "run_in": "vdW-DF-cx", "by_quantity": ["Debye temperature, longitudinal speed of sound, transverse speed of sound: vdW-DF-cx, from the elastic constants"], "in_general": "The elastic constants, from strained cells in the ground state's own method, give the speeds and the Debye temperature. Cahill's model gives the conductivity of a glass, and Slack's formula a rough one for the crystal, with no scattering calculated and the anharmonicity guessed from Poisson's ratio. In our test on 51 measured crystals, with r²SCAN's elastic constants, Slack's was typically off by a factor of 2.6, either way. The ground state's own program gives the stresses. Our own scripts fit the elastic constants to them, and apply the published formulas."}, "values": {"longitudinal_sound_speed_of_a_polycrystal_in_km/s": 5.7, "shear_sound_speed_of_a_polycrystal_in_km/s": 3.29, "Debye_mean_of_the_sound_speeds_in_km/s": 3.65, "highest_sound_speed_in_any_direction_in_km/s": 5.81, "lowest_sound_speed_in_any_direction_in_km/s": 3.17, "acoustic_impedance_of_a_polycrystal_in_MRayl": 18.0, "Debye_temperature_from_the_elastic_constants_in_K": 378, "least_lattice_thermal_conductivity_at_300_K_by_Cahill's_model_in_W/(m_K)": 0.75, "lattice_thermal_conductivity_at_300_K_by_Slack's_formula_in_W/(m_K)": null}, "structure": {"cell": {"a": 3.282, "c": 5.085}, "sites": [["Sc", "2c", "1/3", "2/3", 0.25]], "relaxed_in": "vdW-DF-cx", "starting_structure": "a measured one from the Crystallography Open Database"}, "notes_on_the_results": {"notes": ["Sound, from the elastic constants by VASP's vdW-DF-cx: in a polycrystal 5.70 km/s lengthwise and 3.29 in shear, from a bulk modulus of 57.0 GPa, a shear modulus of 34.0 GPa and a density of 3.15 g/cm³. Its acoustic impedance is 18.0 MRayl.", "The three waves' speeds in km/s are 5.81, 3.27 and 3.17 along a; 5.80, 3.17 and 3.17 along c. Over all directions they range from 3.17 to 5.81.", "Debye temperature: 378 K, from a mean speed of 3.65 km/s, which is over the single crystal's directions and weights the slowest waves most.", "Cahill's model gives 0.75 W/(m K) at 300 K for the conductivity that its lattice would have as a glass, which is roughly the least that it could have.", "In vdW-DF-cx it is a metal, whose electrons carry and scatter heat, so Slack's estimate is left out."]}, "run_times": {"this_calculation": ["The learned potential PET-OMat, finite-difference Hessian to precondition DFT's relaxation, 4 runs (2 atoms): 1 to 10 s each on 4 vCPUs (AMD EPYC), summing to 21 s.", "VASP, vdW-DF-cx relaxation in a fixed cell for the elastic constants, 4 runs (2 atoms, 10,000 k-points): from 47 s (1 step) to 9.2 min (3 steps) on 16 vCPUs, summing to 18 min.", "Together these used 4.7 vCPU-hours."]}}